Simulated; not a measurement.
{"formula": "YMn4Al8", "space_group": "I4/mmm", "property": "surface energy and work function", "of": {"face": "(1 1 0)", "terminations": ["2 Mn, with 2 Al at 0.99 Å beneath it as cut", "2 Al, with 2 Al at 0.76 Å and YMn2 at 2.15 Å beneath it as cut"]}, "method": {"name": "r²SCAN on a slab", "program": "dft", "known_error": "In our r²SCAN tests on four faces of Fe and Ni, work functions were 0.25 to 1.0 eV too low, and Fe's mean surface energy matched measurement; other magnets' are untested."}, "notes": ["The slab was started in the crystal's magnetic order, and no other was tried at the face.", "The surface stress is rough: in our test on one face of a metal, it went from 0.8 to 1.9 N/m with the mesh and the thickness.", "The moments are sizes, for each element's outermost atoms, however deep those lie. Each is within a sphere whose radius is about 0.4 of its atom's shortest bond, so a change in that bond at the face changes the value by that alone.", "The cut breaks 31.3 Al–Al (2.81 to 3.23 Å), 25.0 Mn–Al (2.57 to 2.69 Å) and 6.3 Y–Mn (3.39 Å) bonds per nm², for the two new faces together.", "The slab's two sides differ, so its energy and stress are their means, and any pair of numbers is in the order of the terminations.", "The slab is bare and stoichiometric. A learned potential (PET-OMat) chose its cut and starting positions, from which r²SCAN relaxed it, with its middle held. A reconstruction may have been missed, and no other thickness was tried.", "The remaining notes are on the crystal's structure and ground state.", "A non-collinear magnetic order, of which none was calculated, may be lower.", "r²SCAN can give a metal moments that are too large, or that the real one lacks, and can choose the wrong order."], "caution": "The crystal's structure or ground state is in some doubt; see the notes after the results.", "values": {"mean_surface_energy_J_per_m2": 1.76, "work_function_eV": [4.3, 4.38], "mean_tensile_surface_stress_averaged_over_directions_N_per_m": 0.7, "outer_atoms_move_out_from_slab_middle_A": [{"Mn": 0.12}, {"Al": 0.04}], "moment_within_spheres_of_topmost_atoms_μB": [{"Mn": 3.85}, {"Mn": 2.95}], "their_moment_within_spheres_in_the_crystal_μB": [{"Mn": 2.74}, {"Mn": 2.74}]}, "structure": {"cell": {"a": 8.892, "c": 5.088}, "sites": [["Y", "2a", 0, 0, 0], ["Mn", "8f", 0.25, 0.25, 0.25], ["Al", "8i", 0.3421, 0, 0], ["Al", "8j", 0.2786, 0.5, 0]], "relaxed_in": "r²SCAN", "starting_structure": "a calculated one from the Materials Project", "slab": {"atoms": 52, "thickness_A": 12.6, "surface_cell": {"a": 5.09, "b": 12.58, "gamma": 90.0}}}, "ground_state": {"method": "r²SCAN", "program": "dft", "energy_above_hull_meV_per_atom": 0, "magnetic_order": "antiferromagnetic"}, "notes_on_the_results": {"notes": ["Another cut of this face gives 1.74 J/m², as the mean of its two sides.", "Another cut of this face gives 1.77 J/m².", "The remaining notes are on the crystal's structure and ground state.", "Against the structure on which the magnetic orders were first compared, the lowest one's relaxation strains the crystal by up to 2.3% and shifts atoms by up to 0.04 Å."]}, "run_times": {"this_property": ["The learned potential PET-OMat, first guess at the structure, which DFT may not use (26 atoms): 13 s on 4 vCPUs (AMD EPYC).", "The learned potential PET-OMat, screening and relaxations of candidate slabs, 4 runs: from 44 s (at most 96 atoms, 1 face) to 2.5 min (at most 191 atoms, 6 faces) on 16 vCPUs (Intel Xeon), summing to 5.4 min.", "r²SCAN relaxation in a fixed cell, 6 runs (spin-polarised, cell with vacuum): from 1.8 min (52 atoms, 24 k-points, 5 steps) to 6.8 min (78 atoms, 20 k-points, 5 steps) on 16 vCPUs (AMD EPYC), summing to 21 min.", "r²SCAN single point, 9 runs (spin-polarised): from 64 s (26 atoms, 616 k-points) to 7.8 min (78 atoms, 42 k-points, cell with vacuum) on 16 vCPUs (AMD EPYC), summing to 25 min.", "Together these used 14 vCPU-hours.", "These runs were for 6 cuts of its faces together."]}}